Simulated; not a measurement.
{"formula": "MnTe2", "space_group": "Pnnm", "property": "band gap", "method": {"name": "HSE06, without phonons or spin–orbit coupling", "program": "dft", "known_error": "In our tests HSE06 left no gap in two magnets that are measured to have one of about 1 eV or more."}, "notes": ["The calculation keeps the crystal's symmetry, so it could miss a gap that needs orbitals or charges to order, or atoms to pair.", "The remaining notes are on the crystal's structure and ground state.", "r²SCAN can give a metal moments that are too large, or that the real one lacks, and can choose the wrong order.", "r²SCAN's large moments on Mn made several metals' volumes over 5% too large in our tests."], "caution": "The crystal's structure or ground state is in some doubt; see the notes after the results.", "structure": {"cell": {"a": 5.734, "b": 6.958, "c": 4.287}, "sites": [["Mn", "2a", 0, 0, 0], ["Te", "4g", 0.1937, 0.3785, 0]], "relaxed_in": "r²SCAN", "starting_structure": "a calculated one from the Materials Cloud three-dimensional crystals database, as copied in the data set Massive Atomic Diversity"}, "values": {"band_gap_eV": 0.0}, "ground_state": {"method": "r²SCAN", "program": "dft", "energy_above_hull_meV_per_atom": 26, "band_gap_eV": 0.0, "band_gap_with_spin_orbit_eV": 0.0, "magnetic_order": "antiferromagnetic"}, "notes_on_the_results": {"notes": ["The bands touch, cross or nearly do, so any gap is under 0.05 eV.", "The band edges aren't followed once the gap has closed, so how far the bands overlap or have crossed is unknown.", "The remaining notes are on the crystal's structure and ground state.", "The crystal lies 26 meV per atom above another structure of this formula, a measured one (COD 1011352) in space group Pa-3."]}, "run_times": {"this_property": ["HSE06 single point with band energies, 2 runs (6 atoms, 108 k-points, bands at 5 k-points, spin-polarised): 2.2 to 2.5 min each on 16 vCPUs (AMD EPYC).", "PBEsol+U single point, 2 runs (6 atoms, 16 k-points, spin-polarised): 10 to 12 s each on 4 vCPUs (Intel Xeon).", "PBEsol+U search for the lowest filling of the orbitals (6 atoms, 16 k-points, spin-polarised, light settings): 5 s on 4 vCPUs (Intel Xeon).", "Together these used 78 vCPU-minutes."]}}